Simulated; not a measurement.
{"stack_from_the_bottom_up": "Mo(001) | Ru(10-10)", "subject": "The electrical resistance and the adhesion of a clean, sharp join of two conductors, as at the floor of a via in a chip's wiring.", "series": ["Sharp joins of Mo and Ru (what changes is their faces or their orientation, and with those the strains of the match)", "Sharp joins with Mo(001) (what changes is the other conductor, and with it the match of the lattices)", "Sharp joins with Ru(10-10) (what changes is the other conductor, and with it the match of the lattices)"], "method": {"structure": "Plane-wave PAW r²SCAN in our DFT code, at 0 K, with a smooth cutoff centred on 450 eV and no spin–orbit coupling. The slab has 102 atoms and 69 Å², with vacuum beyond it and a dipole correction. Its crystals share one plane lattice, at which each bulk was relaxed along the normal. Each lead's outer planes keep that bulk's spacing, and the upper ones move as one block. The rest was relaxed with 12 k-points in the plane and 0.2 eV of Gaussian smearing, with spin. The candidate forms were ranked without spin, and only the lowest few were tried with it.", "search": "The learned potentials PET-MAD-XS and PET-MAD proposed forms, in 945 relaxations and short anneals. Those varied each crystal's translation and twin, and the number of each lead's atoms at its face (by whole formula units), which come from or go to its bulk. The first, independent searches ended 0.01 and 0.17 J/m² over PET-MAD's lowest, and others went on from their forms, so a lower one may well exist. r²SCAN relaxed 7 forms, and the lowest that kept both leads' crystals whole is given. The faces, their terminations and orientation, and the repeat were chosen, and not searched. Each material's atoms were kept near their own face, so deeper mixing and reaction weren't tried.", "resistance": "Landauer transmission at zero bias between two semi-infinite perfect crystals, from plane-wave PAW DFT in our DFT code, in r²SCAN, PBEsol and LAK (the meta-GGA of Lebeda, Aschebrock and Kümmel), all on one structure. The junction's potential comes from a slab of 205 atoms, with about 15 Å or more of each crystal, k-points that span 38 Å or more, a Gaussian smearing of 0.1 eV and no search for lower electronic states. Each crystal's potential comes from a bulk run of its own. The plane waves fade out smoothly around 450 eV in r²SCAN, 360 eV in PBEsol and 570 eV in LAK. The conductance per area, G, is averaged over the electrons' energies at 300 K, with the atoms at rest, and is summed over 72 inequivalent k-points in r²SCAN, on a fixed mesh of 14×10. With G₁ and G₂ the perfect crystals' ballistic conductances, the specific resistance is 1/G − (1/G₁ + 1/G₂)/2, a formula that takes the arriving electrons' directions to be randomised. 1 fΩ m² is 10⁻¹⁵ Ω m².", "adhesion": "The work of adhesion parts two materials. A bare lead is left with a perfect, pure face, for which any atoms come from or go to its bulk. Each half keeps the stack's plane lattice, and was shaken and relaxed by r²SCAN, with no search for reconstructions. The energies are single points with 26 k-points and 0.15 eV of smearing, extrapolated to none, each with a search for lower electronic states, which tries other magnetic orders in r²SCAN only. PBEsol and RPBE use r²SCAN's structures, scaled evenly to their own mean volume of the two leads."}, "checks_and_errors": {"resistance": "This method missed its lab check. On sharp joins of 27 pairs of elemental metals, the main method differed from the resistances measured in cold, mostly sputtered multilayers by a factor of 1.8 on average, with 16 too high, and several off by over threefold. A magnet counted by a quarter of the sum of its two spins' resistances. Without the 4 pairs that mix most in those samples the mean factor was 1.6. Where two pairs' measurements differ by over 75%, it ordered them rightly 83% of the time. Through a layer of h-BN it was many orders of magnitude under the one measurement, whose transferred sheet may not have been in clean contact. We found no usable measurement for a conducting liner, a residue or a compound's join. As a second code, SIESTA with TBtrans repeated 88 of our smaller junctions in PBEsol, on the same structures and by the same formula. Of those, 53 had a liner or residue, and 81 were drawn at random. It gave no result on 2 more. It hadn't finished 2 more. Our DFT code's whole resistance differed from SIESTA's by a median 1.9%, and by at most 17%.", "adhesion": "Works of adhesion missed our lab check, on 12 similar pairs, nearly all with Cu. Clean cells at 0 K differed from the measurements, most of which were made hot, by 99% of their size on average (10 too high).", "our_tests_of_these_stacks": "In 12 stacks, longer leads with refined k-points moved the resistance by under 4%, but by 9% through graphene. In eight, denser k-points moved the work by under 1%. Relaxing 4 Å more of each lead moved the work by up to 3%, and the resistance by up to 4% in six joins and by 5, 9 and 21% through three crystalline films. In 12 joins drawn at random, a search of twice the effort from another seed found a form over 0.01 J/m² lower once, by 0.02 J/m². Another orientation can change both values far more.", "limits": "A real join is often rough, mixed or contaminated. A small repeat has no widely spaced misfit dislocations, and fixes the crystals' orientation and strain."}, "layers_in_r²SCAN": {"lower Mo": {"crystal": "bcc", "surface_cells": 7, "principal_strains_in_the_plane_percent": [1.2, -1.5], "strain_along_the_normal_percent": 0.1}, "upper Ru": {"crystal": "hcp", "surface_cells": 6, "principal_strains_in_the_plane_percent": [1.5, -1.2], "strain_along_the_normal_percent": -0.1, "least_angle_between_its_closest_rows_and_those_of_the_crystal_below_deg": 11}, "atoms_added_to_the_lower_and_the_upper_lead's_perfect_face": [-3, -4]}, "resistance": {"by_method": {"r²SCAN": {"specific_resistance_fOhm_m2": 1.15, "conductance_per_fOhm_m2": 0.5247, "perfect_crystal's_ballistic_conductance_per_fOhm_m2": {"lower Mo": 1.24, "upper Ru": 1.42}, "percent_of_channels_reflected": {"lower Mo": 57.5, "upper Ru": 63.0}, "percent_that_must_reflect_for_want_of_a_channel_at_the_same_wavevector_of_this_cell": {"lower Mo": 4.0, "upper Ru": 16.0}, "change_in_the_resistance_on_every_other_k_point_percent": 0.9}, "PBEsol": {"specific_resistance_fOhm_m2": 1.11, "conductance_per_fOhm_m2": 0.5365, "perfect_crystal's_ballistic_conductance_per_fOhm_m2": {"lower Mo": 1.26, "upper Ru": 1.41}, "percent_of_channels_reflected": {"lower Mo": 57.4, "upper Ru": 62.0}, "percent_that_must_reflect_for_want_of_a_channel_at_the_same_wavevector_of_this_cell": {"lower Mo": 5.0, "upper Ru": 15.0}, "change_in_the_resistance_on_every_other_k_point_percent": 1.0}, "LAK": {"specific_resistance_fOhm_m2": 1.2, "conductance_per_fOhm_m2": 0.5066, "perfect_crystal's_ballistic_conductance_per_fOhm_m2": {"lower Mo": 1.2, "upper Ru": 1.42}, "percent_of_channels_reflected": {"lower Mo": 57.7, "upper Ru": 64.4}, "percent_that_must_reflect_for_want_of_a_channel_at_the_same_wavevector_of_this_cell": {"lower Mo": 3.0, "upper Ru": 18.0}, "change_in_the_resistance_on_every_other_k_point_percent": 1.1}}, "range_across_methods_as_percent_of_their_mean": 8.0, "what_it_adds_to_a_via_of_10_by_10_nm_in_r²SCAN_ohm": 11.5, "specific_resistance_if_the_join_scattered_every_electron_at_random_from_r²SCAN's_leads_fOhm_m2": 0.757}, "adhesion": {"lower Mo | upper Ru": {"work_of_adhesion_J_m2": {"r²SCAN": 4.99, "PBEsol": 5.33, "RPBE": 4.29}, "work_functions_of_the_parted_faces_in_r²SCAN_eV": {"lower half": 3.94, "upper half": 4.82}}}, "other_low_forms": [{"r²SCAN_energy_over_the_given_form_J_m2": 0.002, "r²SCAN_specific_resistance_fOhm_m2": 1.13}], "with_copper_for_comparison": {"Cu(111) | Mo(001)": {"specific_resistance_fOhm_m2": {"r²SCAN": 0.816, "PBEsol": 0.803, "LAK": 0.829}, "work_of_adhesion_J_m2": {"r²SCAN": 3.32, "PBEsol": 3.56, "RPBE": 2.63}}, "Cu(111) | Ru(10-10)": {"specific_resistance_fOhm_m2": {"r²SCAN": 1.03, "PBEsol": 1.05, "LAK": 1.03}, "work_of_adhesion_J_m2": {"r²SCAN": 3.37, "PBEsol": 3.63, "RPBE": 2.65}}}, "bonds_and_charges_in_r²SCAN": {"lower Mo | upper Ru": {"about": "The upper Ru's first layer here also takes in atoms from beneath its outermost ones, and the spacing counts from the mean height of them all.", "their_ranges_of_heights_A": [0.89, 1.06], "pairs_of_the_two_materials": {"Mo-Ru": {"shortest_A": 2.26, "within_3.48_A": {"per_nm2": 66.4, "mean_A": 2.77}}}, "atoms_at_the_interface": {"lower Mo": {"Mo": {"atoms": 4, "mean_bader_charge_e": 0.55, "mean_hirshfeld_moment_muB": 0.0}}, "upper Ru": {"Ru": {"atoms": 8, "mean_bader_charge_e": -0.35, "mean_hirshfeld_moment_muB": 0.01}}}}, "the leads' deeper relaxed planes": {"lower Mo": {"Mo": {"atoms": 21, "mean_bader_charge_e": 0.07, "mean_hirshfeld_moment_muB": -0.02}}, "upper Ru": {"Ru": {"atoms": 24, "mean_bader_charge_e": -0.03, "mean_hirshfeld_moment_muB": 0.0}}}, "net_bader_charge_e_per_nm2": {"lower Mo": 5.1, "upper Ru": -5.1}}, "notes": ["The first layers of the lower Mo and the upper Ru interlock, with mean heights under 0.5 Å apart, so that interface has one mixed layer.", "r²SCAN found moments of up to 1.1 μB in the stack, 1.1 μB in the lower half and 0.9 μB in the upper half, counting the slab's far faces. The other methods' single points lost them, so those moments may be an artefact of r²SCAN."], "structure": {"about": "The relaxed slab. Its first 21 atoms and its next 24 are perfect crystal, which the lower and the upper lead continue.", "cell_A": [[6.9656, 0.0, 0.0], [1.2184, 9.953, 0.0], [0.0, 0.0, 35.0]], "atoms_A": [["Mo", 4.764, 6.398, 9.654], ["Mo", 6.107, 9.242, 9.654], ["Mo", 6.232, 2.133, 9.654], ["Mo", 0.609, 4.977, 9.654], ["Mo", 1.952, 7.82, 9.654], ["Mo", 2.077, 0.711, 9.654], ["Mo", 3.42, 3.555, 9.654], ["Mo", 2.686, 5.687, 8.077], ["Mo", 4.03, 8.531, 8.077], ["Mo", 4.154, 1.422, 8.077], ["Mo", 5.498, 4.266, 8.077], ["Mo", 6.841, 7.109, 8.077], ["Mo", 0.0, 0.0, 8.077], ["Mo", 1.343, 2.844, 8.077], ["Mo", 0.609, 4.976, 6.5], ["Mo", 1.952, 7.82, 6.5], ["Mo", 2.077, 0.711, 6.5], ["Mo", 3.42, 3.555, 6.5], ["Mo", 4.764, 6.398, 6.5], ["Mo", 6.107, 9.242, 6.5], ["Mo", 6.232, 2.133, 6.5], ["Ru", 1.054, 1.532, 23.27], ["Ru", 3.782, 4.85, 23.27], ["Ru", 6.511, 8.168, 23.27], ["Ru", 4.392, 9.827, 23.27], ["Ru", 5.901, 3.191, 23.27], ["Ru", 1.664, 6.509, 23.27], ["Ru", 1.359, 4.021, 24.053], ["Ru", 4.087, 7.338, 24.053], ["Ru", 5.597, 0.703, 24.053], ["Ru", 3.478, 2.362, 24.053], ["Ru", 6.206, 5.68, 24.053], ["Ru", 1.968, 8.997, 24.053], ["Ru", 6.961, 2.362, 25.61], ["Ru", 2.723, 5.68, 25.61], ["Ru", 5.451, 8.997, 25.61], ["Ru", 2.114, 0.703, 25.61], ["Ru", 4.842, 4.021, 25.61], ["Ru", 7.57, 7.338, 25.61], ["Ru", 7.265, 4.85, 26.394], ["Ru", 3.028, 8.168, 26.394], ["Ru", 4.537, 1.532, 26.394], ["Ru", 2.418, 3.191, 26.394], ["Ru", 5.146, 6.509, 26.394], ["Ru", 7.875, 9.827, 26.394], ["Mo", 3.888, 8.462, 14.352], ["Mo", 4.213, 1.52, 14.508], ["Mo", 5.643, 4.359, 14.255], ["Mo", 6.665, 7.018, 14.254], ["Mo", 8.117, 9.883, 14.465], ["Mo", 1.477, 2.901, 14.309], ["Mo", 2.675, 5.682, 14.149], ["Mo", 1.9, 7.844, 12.8], ["Mo", 2.073, 0.718, 12.885], ["Mo", 3.479, 3.539, 12.786], ["Mo", 4.728, 6.416, 12.722], ["Mo", 6.068, 9.26, 12.872], ["Mo", 6.273, 2.118, 12.887], ["Mo", 0.635, 4.962, 12.723], ["Mo", 6.837, 7.127, 11.186], ["Mo", 6.958, 0.012, 11.252], ["Mo", 1.356, 2.825, 11.214], ["Mo", 2.684, 5.685, 11.16], ["Mo", 4.013, 8.55, 11.216], ["Mo", 4.163, 1.41, 11.258], ["Mo", 5.501, 4.247, 11.188], ["Ru", 2.272, 3.147, 17.026], ["Ru", 4.488, 1.483, 17.102], ["Ru", 7.814, 7.466, 16.285], ["Ru", 7.916, 9.872, 17.106], ["Ru", 4.391, 9.826, 18.614], ["Ru", 5.922, 3.209, 18.545], ["Ru", 1.662, 6.5, 18.62], ["Ru", 6.496, 8.145, 18.544], ["Ru", 1.056, 1.535, 18.618], ["Ru", 3.786, 4.849, 18.633], ["Ru", 3.464, 2.348, 19.359], ["Ru", 6.211, 5.678, 19.324], ["Ru", 1.985, 9.006, 19.358], ["Ru", 5.598, 0.698, 19.373], ["Ru", 1.351, 4.008, 19.356], ["Ru", 4.101, 7.35, 19.352], ["Ru", 2.112, 0.705, 20.917], ["Ru", 4.846, 4.022, 20.916], ["Ru", 7.569, 7.334, 20.917], ["Ru", 5.454, 8.988, 20.925], ["Ru", 6.956, 2.368, 20.933], ["Ru", 2.726, 5.679, 20.93], ["Ru", 2.413, 3.191, 21.716], ["Ru", 5.15, 6.508, 21.711], ["Ru", 7.872, 9.822, 21.714], ["Ru", 4.534, 1.535, 21.712], ["Ru", 7.264, 4.851, 21.711], ["Ru", 3.033, 8.169, 21.714], ["Ru", 6.742, 2.302, 16.042], ["Ru", 4.619, 3.869, 16.326], ["Ru", 2.741, 5.679, 16.412], ["Ru", 3.164, 8.209, 17.037], ["Mo", 2.07, 0.721, 16.071], ["Mo", 7.213, 4.822, 16.876], ["Mo", 5.69, 9.081, 16.008], ["Mo", 5.19, 6.527, 16.901]]}, "run_times": ["r²SCAN relaxation of a bulk crystal, in our DFT code, 2 runs (1 to 2 atoms): 9 to 11 s each on 16 vCPUs (AMD EPYC).", "r²SCAN relaxation of the bulk crystals on their common plane lattice, in our DFT code (1 atoms): 89 s on 16 vCPUs (AMD EPYC).", "search for the stack's forms with the learned potentials PET-MAD-XS and PET-MAD, 4 runs (102 to 109 atoms): 407 to 1,039 s each on 16 vCPUs (AMD EPYC, Intel Xeon).", "r²SCAN relaxation of the stack, in our DFT code, 9 runs (101 to 109 atoms): 15 to 32 s each on one H200.", "r²SCAN single point of a strained bulk crystal, in our DFT code, 2 runs (1 to 2 atoms): 44 to 96 s each on 16 vCPUs (AMD EPYC).", "r²SCAN single point, in our DFT code, 8 runs (49 to 102 atoms): 30 to 144 s each on one H200.", "r²SCAN relaxation of one of the parted halves, in our DFT code, 4 runs (49 to 60 atoms): 8 to 14 s each on one H200.", "PBEsol relaxation of a bulk crystal, in our DFT code, 2 runs (1 to 2 atoms): 11 to 12 s each on 16 vCPUs (AMD EPYC).", "PBEsol single point, in our DFT code, 3 runs (49 to 102 atoms): 15 to 23 s each on one H200.", "RPBE relaxation of a bulk crystal, in our DFT code, 2 runs (1 to 2 atoms): 9 to 11 s each on 16 vCPUs (AMD EPYC).", "RPBE single point, in our DFT code, 3 runs (49 to 102 atoms): 16 to 41 s each on one H200.", "PBEsol single point of a strained bulk crystal, in our DFT code, 2 runs (1 to 2 atoms): 29 to 95 s each on 16 vCPUs (AMD EPYC).", "RPBE single point of a strained bulk crystal, in our DFT code, 2 runs (1 to 2 atoms): 50 to 83 s each on 16 vCPUs (AMD EPYC).", "r²SCAN transmission in our DFT code, 2 runs (205 atoms): 89 to 91 s each on one H200.", "PBEsol transmission in our DFT code (205 atoms): 88 s on one H200.", "LAK transmission in our DFT code (205 atoms): 117 s on one H200."]}